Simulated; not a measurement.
{"series": "Guests put into the same voids of amorphous Pd₇₈Cu₆Si₁₆, in which only the guest changes", "guest": "Au", "host": "amorphous Pd₇₈Cu₆Si₁₆", "what": "One extra Au atom, put in turn into each cell's roomiest void and the roomiest that lies 4.5 Å or more from that, and the lowest way that was found out of the place in which it comes to rest. That can be the site of a host atom, which it has pushed away. These are single hops, often uphill or with neighbours moving too, and not a path across the film.", "method": "Plane-wave PAW DFT in our DFT code, in neutral cells at the host's own lattice, with a Gaussian smearing of 0.1 eV and no vibrational terms. r²SCAN relaxed the atoms to about 0.025 eV/Å, and ran climbing-image elastic bands to 0.06, at the one k-point (¼, ¼, ¼) and without the program's default test that a top has only one unstable direction. Its energies are single points with a search for lower electronic states, on a shifted 2×2×2 mesh, with a smooth cutoff centred on 510 eV, and are extrapolated to no smearing. PBEsol and RPBE have the same structures, scaled to the host's volume in that functional, with no relaxation or search of their own, so a very low barrier can come out negative. They start from r²SCAN's state, or for a foreign guest from V to Ni afresh, with a moment on it.", "search": "The learned potential PET-MAD-S 1.6 let the guest fall, up to six times, to any lower state that it found within 2 Å or behind a barrier under 0.3 eV. It then pulled it in up to 16 directions until it rested in a well 2 Å or more away, and relaxed up to six of those paths. r²SCAN ran up to four of the lowest. From r²SCAN's start, another learned potential then made bands to up to 32 points around the guest, and r²SCAN ran up to three of the lowest. Where r²SCAN met a lower start, both searches proposed again from there, for up to six rounds in all. r²SCAN's lowest band from the last start that moves the guest 1.8 Å or more is given, with any that ends in a well preferred.", "definitions": "The solution energy is the cell's with the guest, less the host's and that of an atom of the guest's element. Where the host relaxed to a lower state once the guest was taken out, that state is the reference (host_settled_by_eV). The barrier is the path's top over its start, and the top over the element is the sum of those two. Any settling of the glass along the path counts in its top and end. An element's reference is its crystal, relaxed in each functional: face-centred cubic Au. A rate is (kT/h) exp(−barrier/kT), with that prefactor assumed, for a guest that is already at the start. It ignores the hop back, and so is no rate of diffusion. Neighbours lie within 0.45 Å of the sum of the two covalent radii. Charges and volumes are Bader's, and are null where the program warned of unstable basins at or beside the guest, and for Be, whose charges proved erratic. Moments are Hirshfeld's, and in a host that is otherwise no magnet a small one on the cell alone may be an artefact. atoms_near lists those within 3.6 Å of the guest, by their x, y and z from it in Å. band is at the one k-point, and gives each image's distance of the guest from its start in Å, and its energy in eV. Of the other bands, an unfinished one was usually stopped as too high, so its top is no saddle, and one to no well ends under 0.05 eV below its top. band's_warnings are the program's own codes. estimated_change_at_a_relaxed_volume_eV comes from the pressures and the bulk modulus, and isn't included in any value.", "lab_check": "This missed its check. In 16 scored cases in Pd–Cu–Si and Fe–Ni–B glasses, the main method's mean barrier was on average 58% from the measured activation energy of diffusion (as tabulated by Faupel et al., Rev. Mod. Phys., 2003), and too low in all, where our mark was 25%. So these single hops' barriers and rates shouldn't be taken for those of long-range diffusion. Changes between guests in one glass were off by a mean of 0.84 eV, or 95% of their measured size, and 29 of the 45 over 0.3 eV had the right sign. No solution energy was checked.", "known_errors": "Sites differ, so in nitrides and carbides a case's mean solution energy has a standard error of about 0.24 eV (34% of its typical size), and its mean barrier one of 0.23 eV (18%). In other hosts those are 0.16 eV (26%) and 0.18 eV (16%). A missed path leaves a barrier too high, and a missed site leaves a solution energy too high and usually its barrier too low. A settling of the glass that no run exposed counts as binding, and leaves a solution energy too low. The later rounds of the search lowered the first round's top by over 0.1 eV in 161 of 791 voids. In 5% of hops the motion across the top is chiefly the host's, so the barrier of the guest's own step may differ. In 15 cases, a search twice as hard from another seed moved 90 solution energies by a mean of 0.24 eV (31% of their mean size): 22 down and 14 up by over 0.1 eV, and at worst by 2.0. It moved 88 barriers by a mean of 0.29 eV (22% of their mean size): 22 down and 24 up by over 0.1 eV, and at worst by 2.5. It moved those 15 cases' mean barriers by a mean of 0.16 eV (12% of their mean size). Going from the one k-point to the mesh moved 1309 barriers of voids and vacancies by a mean of 0.05 eV (5% of their mean size), and a 3×3×3 mesh then moved 16 voids' barriers by a mean of 0.02 eV (1% of their mean size). VASP's r²SCAN, on the same structures, differed from 23 barriers by a mean of 0.005 eV (0.5% of their mean size). The test of a top's order left 13 voids' barriers unchanged, 12 of them in metallic glasses. Three more, in trial cells of nitrides, gave no comparison, as the repeat found a lower start. No larger cell was tried.", "the_host": {"cells": "3 periodic cells with no surface, chosen from four or five for a low energy and no strong Bragg peak, though so small a cell can be partly ordered or demixed. Learned potentials quenched them from the melt (NEP89, under 1 GPa, at about 2 and 30 K/ps). The learned PET-MAD-S 1.6 annealed each briefly and kept whichever of 480 or more local disturbances, swaps of unlike atoms among them, lowered it, and r²SCAN relaxed it to about zero stress. Such a glass can still settle further, and a deposited film can be more porous, less pure or crystalline.", "atoms_in_a_cell": {"Cu": 6, "Pd": 78, "Si": 16}, "in_r²SCAN_without_spin": {"density_g_cm3": 10.33, "one_cell's_rough_bulk_modulus_GPa": 170, "states_at_the_Fermi_level_per_eV_and_atom": 0.42, "mean_Bader_charges_e": {"Cu": 0.23, "Pd": -0.25, "Si": 1.13}}}, "over_the_voids": {"solution_energy_eV": {"count": 6, "mean": {"r²SCAN": 0.58, "PBEsol": 0.55, "RPBE": 0.54}, "r²SCAN's_range": [0.36, 1.12], "r²SCAN's_standard_error": 0.11, "methods'_agreement_beyond_0.05_eV": {"on_each_member's_sign": {"agree": 6, "disagree": 0}, "on_each_pair's_order": {"agree": 9, "disagree": 3, "too_close_to_tell": 3}}}, "barrier_eV": {"count": 6, "mean": {"r²SCAN": 0.74, "PBEsol": 0.79, "RPBE": 0.66}, "r²SCAN's_range": [0.42, 1.29], "r²SCAN's_standard_error": 0.12, "methods'_agreement_beyond_0.05_eV": {"on_each_member's_sign": {"agree": 6, "disagree": 0}, "on_each_pair's_order": {"agree": 11, "disagree": 1, "too_close_to_tell": 3}}}, "top_over_the_element_eV": {"count": 6, "mean": {"r²SCAN": 1.32, "PBEsol": 1.34, "RPBE": 1.2}, "r²SCAN's_range": [1.09, 1.74], "r²SCAN's_standard_error": 0.11, "methods'_agreement_beyond_0.05_eV": {"on_each_member's_sign": {"agree": 6, "disagree": 0}, "on_each_pair's_order": {"agree": 11, "disagree": 0, "too_close_to_tell": 4}}}}, "voids": [{"cell": 1, "took_the_site_of_a_host_atom": "Pd", "solution_energy_eV": {"r²SCAN": 0.56, "PBEsol": 0.45, "RPBE": 0.52}, "barrier_eV": {"r²SCAN": 0.64, "PBEsol": 0.71, "RPBE": 0.58}, "top_over_the_element_eV": {"r²SCAN": 1.2, "PBEsol": 1.16, "RPBE": 1.11}, "end_over_start_eV": {"r²SCAN": 0.55, "PBEsol": 0.68, "RPBE": 0.49}, "log10_of_the_hop's_rate_per_s": {"100 °C": {"r²SCAN": 4.3, "PBEsol": 3.3, "RPBE": 5.0, "spread": 1.7}, "400 °C": {"r²SCAN": 8.4, "PBEsol": 7.8, "RPBE": 8.8, "spread": 1.0}}, "in_r²SCAN": {"start's_distance_from_the_void_Å": 1.6, "at_the_start": {"neighbours": {"Pd": {"count": 9, "shortest_Å": 2.71, "mean_Å": 2.86}, "Si": {"count": 1, "shortest_Å": 2.48, "mean_Å": 2.48}}, "charge_e": -0.3, "volume_Å³": 18.8, "moment_μB": 0.0, "atoms_near": "Si -0.06 0.71 2.38; Pd 1.81 0.32 -1.99; Pd -1.62 1.96 0.96; Pd 1.90 -1.99 -0.31; Pd -1.04 -0.26 -2.55; Pd -0.62 -2.37 1.35; Pd 2.64 0.70 0.80; Pd -2.66 -0.95 -0.40; Pd 1.47 2.64 -0.81; Pd 1.56 -1.16 2.46; Pd -2.34 -0.21 2.22; Pd -0.97 -2.91 -1.44; Pd 0.76 2.95 1.72"}, "host_atoms_displaced_over_1_Å_at_the_start": {"Pd": 2}, "rise_in_the_cell's_pressure_on_insertion_GPa": 1.97, "estimated_change_at_a_relaxed_volume_eV": {"solution_energy": -0.1, "barrier": -0.06}, "at_the_top": {"neighbours": {"Pd": {"count": 8, "shortest_Å": 2.56, "mean_Å": 2.69}, "Si": {"count": 1, "shortest_Å": 2.48, "mean_Å": 2.48}}, "charge_e": -0.33, "volume_Å³": 17.7, "moment_μB": 0.0, "atoms_near": "Si 1.06 -2.21 0.33; Pd -2.42 0.79 0.22; Pd 2.54 -0.34 0.35; Pd -0.15 -0.05 2.60; Pd -0.58 -2.01 -1.61; Pd -0.77 1.51 -2.09; Pd -0.17 2.65 0.50; Pd 1.41 -0.37 -2.34; Pd 1.94 1.93 -1.19; Pd -2.54 -1.38 1.90; Si 0.68 2.14 2.64; Pd -2.82 -0.41 -2.11"}, "moving_most_across_the_top": "the guest", "at_the_end": {"neighbours": {"Pd": {"count": 10, "shortest_Å": 2.59, "mean_Å": 2.81}, "Si": {"count": 1, "shortest_Å": 2.41, "mean_Å": 2.41}}, "charge_e": -0.41, "volume_Å³": 18.1, "moment_μB": 0.0}, "jump_Å": 2.82, "neighbours_left_behind": 6, "other_atoms_that_moved_over_1_Å": ["Pd 2.0", "Pd 1.9", "Pd 1.8"], "band": [[0.0, 0.0], [0.3, 0.11], [0.7, 0.33], [1.0, 0.37], [1.3, 0.41], [1.5, 0.47], [1.6, 0.61], [1.8, 0.69], [2.2, 0.66], [2.6, 0.66], [2.8, 0.6]], "other_bands'_tops_eV": ["0.69", "0.70", "0.73", "0.68 (to no well)", "1.30 (unfinished)", "1.45 (unfinished)"], "moved_with_spin": false, "rise_in_the_cell's_pressure_from_start_to_top_GPa": 0.5}}, {"cell": 1, "doubts": ["Some of these results are doubtful; see the notes after them."], "solution_energy_eV": {"r²SCAN": 0.45, "PBEsol": 0.55, "RPBE": 0.39}, "barrier_eV": {"r²SCAN": 0.65, "PBEsol": 0.4, "RPBE": 0.62}, "top_over_the_element_eV": {"r²SCAN": 1.09, "RPBE": 1.02}, "end_over_start_eV": {"r²SCAN": 0.49, "PBEsol": 0.29, "RPBE": 0.48}, "log10_of_the_hop's_rate_per_s": {"100 °C": {"r²SCAN": 4.2, "PBEsol": 7.5, "RPBE": 4.5, "spread": 3.3}, "400 °C": {"r²SCAN": 8.3, "PBEsol": 10.2, "RPBE": 8.5, "spread": 1.9}}, "in_r²SCAN": {"start's_distance_from_the_void_Å": 2.6, "at_the_start": {"neighbours": {"Cu": {"count": 1, "shortest_Å": 2.59, "mean_Å": 2.59}, "Pd": {"count": 9, "shortest_Å": 2.65, "mean_Å": 2.82}, "Si": {"count": 1, "shortest_Å": 2.56, "mean_Å": 2.56}}, "charge_e": -0.33, "volume_Å³": 18.3, "moment_μB": 0.0, "atoms_near": "Si 0.28 -1.59 1.99; Cu -0.34 2.55 0.33; Pd 0.66 1.68 -1.94; Pd 1.00 0.95 2.27; Pd -1.95 -1.13 -1.50; Pd 0.63 -2.63 -0.29; Pd -2.53 0.60 0.98; Pd 2.68 -0.88 -0.32; Pd 0.79 -0.96 -2.57; Pd -2.08 1.71 -1.51; Pd -1.95 -2.03 1.26; Pd -1.29 -0.10 3.28"}, "host_atoms_displaced_over_1_Å_at_the_start": {"Pd": 2}, "rise_in_the_cell's_pressure_on_insertion_GPa": 2.56, "estimated_change_at_a_relaxed_volume_eV": {"solution_energy": -0.17, "barrier": 0.06}, "at_the_top": {"neighbours": {"Cu": {"count": 1, "shortest_Å": 2.53, "mean_Å": 2.53}, "Pd": {"count": 8, "shortest_Å": 2.68, "mean_Å": 2.8}, "Si": {"count": 1, "shortest_Å": 2.46, "mean_Å": 2.46}}, "charge_e": -0.37, "volume_Å³": 18.3, "moment_μB": 0.0, "atoms_near": "Si 1.11 0.89 -2.01; Cu -1.56 1.48 1.33; Pd 1.17 -2.23 0.93; Pd -2.11 -1.71 -0.19; Pd 1.22 2.17 1.14; Pd -1.25 0.24 -2.44; Pd -0.32 -0.39 2.77; Pd 0.12 -2.32 -1.69; Pd -0.19 2.64 -1.19; Pd 2.50 -0.91 -1.27; Pd 3.03 0.09 1.23; Pd -3.33 0.78 -0.63"}, "moving_most_across_the_top": "Si, 4.7 Å from the guest", "at_the_end": {"neighbours": {"Cu": {"count": 1, "shortest_Å": 2.53, "mean_Å": 2.53}, "Pd": {"count": 9, "shortest_Å": 2.69, "mean_Å": 2.83}, "Si": {"count": 1, "shortest_Å": 2.46, "mean_Å": 2.46}}, "charge_e": -0.39, "volume_Å³": 18.2, "moment_μB": 0.0}, "jump_Å": 2.07, "neighbours_left_behind": 5, "other_atoms_that_moved_over_1_Å": ["Pd 1.7", "Si 1.6", "Pd 1.5", "Pd 1.3", "Pd 1.3", "Pd 1.1"], "band": [[0.0, 0.0], [0.2, 0.07], [0.5, 0.22], [1.0, 0.21], [1.4, 0.2], [1.6, 0.26], [1.8, 0.36], [1.9, 0.51], [2.0, 0.69], [2.1, 0.64], [2.1, 0.59]], "other_bands'_tops_eV": ["0.71", "1.04", "0.83 (unfinished)", "2.62 (unfinished)"], "moved_with_spin": false, "rise_in_the_cell's_pressure_from_start_to_top_GPa": -0.45}, "notes_on_the_results": {"doubts": ["The motion across the top is chiefly that of other atoms, so the barrier of the hopping atom's own step may differ."]}}, {"cell": 2, "solution_energy_eV": {"r²SCAN": 0.55, "PBEsol": 0.44, "RPBE": 0.5}, "barrier_eV": {"r²SCAN": 0.59, "PBEsol": 0.7, "RPBE": 0.54}, "top_over_the_element_eV": {"r²SCAN": 1.14, "PBEsol": 1.14, "RPBE": 1.04}, "end_over_start_eV": {"r²SCAN": 0.04, "PBEsol": 0.23, "RPBE": 0.04}, "log10_of_the_hop's_rate_per_s": {"100 °C": {"r²SCAN": 4.9, "PBEsol": 3.5, "RPBE": 5.6, "spread": 2.1}, "400 °C": {"r²SCAN": 8.7, "PBEsol": 7.9, "RPBE": 9.1, "spread": 1.2}}, "in_r²SCAN": {"start's_distance_from_the_void_Å": 1.6, "at_the_start": {"neighbours": {"Pd": {"count": 9, "shortest_Å": 2.67, "mean_Å": 2.83}, "Si": {"count": 2, "shortest_Å": 2.47, "mean_Å": 2.48}}, "charge_e": -0.4, "volume_Å³": 17.9, "moment_μB": 0.0, "atoms_near": "Si 1.75 1.57 -0.76; Si -1.38 1.62 1.28; Pd -1.71 -1.17 -1.69; Pd 1.87 -1.26 1.49; Pd -0.92 -2.15 1.39; Pd -1.85 1.70 -1.25; Pd 2.42 -0.70 -1.31; Pd 0.64 0.73 -2.69; Pd 0.98 2.24 1.59; Pd -0.42 0.17 2.93; Pd -2.93 -0.15 0.65; Pd 0.08 -3.19 -0.83"}, "host_atoms_displaced_over_1_Å_at_the_start": {"Pd": 12, "Si": 3}, "rise_in_the_cell's_pressure_on_insertion_GPa": 1.94, "estimated_change_at_a_relaxed_volume_eV": {"solution_energy": -0.11, "barrier": -0.05}, "at_the_top": {"neighbours": {"Pd": {"count": 8, "shortest_Å": 2.65, "mean_Å": 2.77}, "Si": {"count": 2, "shortest_Å": 2.54, "mean_Å": 2.7}}, "charge_e": -0.25, "volume_Å³": 18.0, "moment_μB": 0.0, "atoms_near": "Si 1.89 1.69 -0.03; Pd -1.46 2.10 -0.71; Pd -0.57 -1.66 2.01; Pd 0.91 1.30 -2.21; Pd -2.01 -1.70 -0.67; Pd 1.92 -0.37 1.94; Pd 2.65 -0.34 -0.93; Si -1.18 2.03 1.65; Pd 0.45 -2.83 -0.32; Pd -2.71 0.20 1.18; Pd 0.90 -1.43 -2.72; Si 2.48 -2.22 0.67; Pd 1.05 2.63 2.06; Pd -0.27 0.65 3.51"}, "moving_most_across_the_top": "the guest", "at_the_end": {"neighbours": {"Pd": {"count": 10, "shortest_Å": 2.61, "mean_Å": 2.81}, "Si": {"count": 1, "shortest_Å": 2.6, "mean_Å": 2.6}}, "charge_e": -0.18, "volume_Å³": 17.3, "moment_μB": 0.0}, "jump_Å": 2.01, "neighbours_left_behind": 5, "other_atoms_that_moved_over_1_Å": ["Pd 2.1", "Pd 2.0", "Pd 1.7", "Pd 1.6", "Pd 1.5", "Pd 1.2", "Pd 1.1", "Pd 1.1", "Si 1.1"], "band": [[0.0, 0.0], [0.1, 0.35], [0.2, 0.65], [0.8], [1.4, 0.61], [1.9, 0.31], [2.0, 0.08]], "other_bands'_tops_eV": ["0.94", "1.29", "1.81", "1.54 (unfinished)", "1.93 (unfinished)"], "moved_with_spin": false, "rise_in_the_cell's_pressure_from_start_to_top_GPa": 0.4}}, {"cell": 2, "took_the_site_of_a_host_atom": "Pd", "doubts": ["Some of these results are doubtful; see the notes after them."], "solution_energy_eV": {"r²SCAN": 1.12, "PBEsol": 1.26, "RPBE": 0.99}, "barrier_eV": {"r²SCAN": 0.42, "PBEsol": 0.42, "RPBE": 0.43}, "top_over_the_element_eV": {"r²SCAN": 1.54, "PBEsol": 1.67, "RPBE": 1.41}, "end_over_start_eV": {"r²SCAN": 0.43, "PBEsol": 0.52, "RPBE": 0.36}, "log10_of_the_hop's_rate_per_s": {"100 °C": {"r²SCAN": 7.2, "PBEsol": 7.3, "RPBE": 7.1, "spread": 0.2}, "400 °C": {"r²SCAN": 10.0, "PBEsol": 10.0, "RPBE": 10.0, "spread": 0.0}}, "in_r²SCAN": {"start's_distance_from_the_void_Å": 1.7, "at_the_start": {"neighbours": {"Pd": {"count": 9, "shortest_Å": 2.64, "mean_Å": 2.72}, "Si": {"count": 1, "shortest_Å": 2.61, "mean_Å": 2.61}}, "charge_e": -0.21, "volume_Å³": 17.3, "moment_μB": 0.0, "atoms_near": "Si -1.82 -1.59 1.00; Pd -0.34 0.49 -2.57; Pd -1.52 0.54 2.10; Pd 1.18 2.25 -0.86; Pd 2.52 -0.87 -0.36; Pd -2.34 1.20 -0.75; Pd 0.28 -2.74 0.14; Pd 0.81 -1.21 2.34; Pd 1.95 1.24 1.56; Pd -1.74 -1.69 -1.38; Si 2.08 0.63 -2.30; Si -1.06 2.83 -1.89; Si 0.30 1.10 3.40"}, "host_atoms_displaced_over_1_Å_at_the_start": {"Pd": 3, "Si": 2}, "rise_in_the_cell's_pressure_on_insertion_GPa": 2.86, "estimated_change_at_a_relaxed_volume_eV": {"solution_energy": -0.23, "barrier": 0.01}, "at_the_top": {"neighbours": {"Pd": {"count": 11, "shortest_Å": 2.6, "mean_Å": 2.87}, "Si": {"count": 1, "shortest_Å": 2.6, "mean_Å": 2.6}}, "charge_e": -0.2, "volume_Å³": 17.4, "moment_μB": 0.0, "atoms_near": "Pd -1.63 -0.78 1.87; Si -1.00 1.39 -1.96; Pd 1.90 1.23 -1.31; Pd 2.30 0.25 1.36; Pd -2.46 -0.42 -1.10; Pd -0.28 -0.91 -2.68; Pd -0.31 2.83 -0.24; Pd 0.86 -2.09 1.88; Pd 0.17 -2.94 -0.61; Pd 0.37 2.05 2.24; Pd 2.47 -1.74 -0.60; Si 0.24 -0.07 3.15; Pd -2.22 1.86 1.32; Si -2.08 -2.59 0.18; Si 2.06 -0.60 -2.69"}, "moving_most_across_the_top": "Pd, 2.6 Å from the guest", "at_the_end": {"neighbours": {"Pd": {"count": 10, "shortest_Å": 2.71, "mean_Å": 2.89}, "Si": {"count": 2, "shortest_Å": 2.46, "mean_Å": 2.61}}, "charge_e": -0.34, "volume_Å³": 18.4, "moment_μB": 0.0}, "jump_Å": 2.43, "neighbours_left_behind": 5, "other_atoms_that_moved_over_1_Å": ["Pd 2.4", "Pd 2.3", "Pd 2.2", "Pd 1.5", "Cu 1.3", "Pd 1.3"], "band": [[0.0, 0.0], [0.6, 0.34], [1.1, 0.44], [1.0, 0.4], [1.0, 0.35], [1.0, 0.17], [1.2, 0.19], [1.5, 0.39], [1.9, 0.3], [2.2, 0.12], [2.4, 0.02]], "other_bands'_tops_eV": ["0.45", "1.13", "1.00 (unfinished)", "1.06 (unfinished)", "1.31 (unfinished)", "1.51 (unfinished)"], "moved_with_spin": false, "rise_in_the_cell's_pressure_from_start_to_top_GPa": -0.03}, "notes_on_the_results": {"doubts": ["The end lies under 0.05 eV below the top, on the band or in the single points, so the guest may fall straight back."]}}, {"cell": 3, "solution_energy_eV": {"r²SCAN": 0.36, "PBEsol": 0.25, "RPBE": 0.4}, "barrier_eV": {"r²SCAN": 0.81, "PBEsol": 0.96, "RPBE": 0.7}, "top_over_the_element_eV": {"r²SCAN": 1.17, "PBEsol": 1.21, "RPBE": 1.1}, "end_over_start_eV": {"r²SCAN": -0.01, "PBEsol": 0.08, "RPBE": -0.18}, "log10_of_the_hop's_rate_per_s": {"100 °C": {"r²SCAN": 1.9, "PBEsol": -0.1, "RPBE": 3.4, "spread": 3.5}, "400 °C": {"r²SCAN": 7.0, "PBEsol": 5.9, "RPBE": 7.9, "spread": 2.0}}, "in_r²SCAN": {"start's_distance_from_the_void_Å": 0.3, "at_the_start": {"neighbours": {"Pd": {"count": 9, "shortest_Å": 2.58, "mean_Å": 2.72}}, "charge_e": -0.19, "volume_Å³": 17.4, "moment_μB": 0.0, "atoms_near": "Pd 1.20 1.77 1.44; Pd -2.58 -0.30 0.04; Pd -0.79 2.36 -0.84; Pd 0.86 -2.39 -0.77; Pd 1.50 -0.15 -2.21; Pd -0.15 -1.93 1.87; Pd 2.74 -0.33 0.51; Pd -1.43 0.49 2.46; Si -1.59 -2.53 0.01; Pd -1.19 0.21 -2.75; Pd 2.16 2.33 -1.15; Si 2.04 -2.54 1.33; Si 0.55 2.04 -2.89"}, "host_atoms_displaced_over_1_Å_at_the_start": {}, "rise_in_the_cell's_pressure_on_insertion_GPa": 1.93, "estimated_change_at_a_relaxed_volume_eV": {"solution_energy": -0.1, "barrier": -0.06}, "at_the_top": {"neighbours": {"Pd": {"count": 7, "shortest_Å": 2.55, "mean_Å": 2.74}, "Si": {"count": 1, "shortest_Å": 2.46, "mean_Å": 2.46}}, "charge_e": -0.31, "volume_Å³": 18.6, "moment_μB": 0.0, "atoms_near": "Si -1.64 -1.63 0.84; Pd 1.82 0.92 -1.53; Pd -2.31 0.84 0.87; Pd 1.97 -1.70 0.45; Pd 0.14 -0.94 2.49; Pd -0.93 1.25 -2.23; Pd -2.46 -1.00 -1.30; Pd -0.50 2.98 -0.04; Pd -0.20 -1.24 -3.04; Pd -0.64 -3.12 -0.92; Pd 3.02 0.69 1.18; Pd 1.23 2.39 2.05"}, "moving_most_across_the_top": "the guest", "at_the_end": {"neighbours": {"Pd": {"count": 10, "shortest_Å": 2.62, "mean_Å": 2.77}, "Si": {"count": 1, "shortest_Å": 2.53, "mean_Å": 2.53}}, "charge_e": -0.32, "volume_Å³": 17.5, "moment_μB": 0.0}, "jump_Å": 2.2, "neighbours_left_behind": 4, "other_atoms_that_moved_over_1_Å": ["Pd 1.5", "Cu 1.2", "Si 1.1", "Pd 1.1", "Pd 1.0"], "band": [[0.0, 0.0], [0.1, 0.11], [0.5, 0.51], [1.2, 0.81], [1.9, 0.53], [2.1, 0.36], [2.2, 0.27], [2.2, 0.26], [2.2, 0.22], [2.2, 0.2], [2.2, 0.14]], "other_bands'_tops_eV": ["0.93", "2.01", "1.30 (unfinished)", "1.49 (unfinished)", "1.62 (unfinished)"], "moved_with_spin": false, "rise_in_the_cell's_pressure_from_start_to_top_GPa": 0.5}}, {"cell": 3, "solution_energy_eV": {"r²SCAN": 0.44, "PBEsol": 0.39, "RPBE": 0.44}, "barrier_eV": {"r²SCAN": 1.29, "PBEsol": 1.55, "RPBE": 1.07}, "top_over_the_element_eV": {"r²SCAN": 1.74, "PBEsol": 1.94, "RPBE": 1.51}, "end_over_start_eV": {"r²SCAN": 0.96, "PBEsol": 1.15, "RPBE": 0.78}, "log10_of_the_hop's_rate_per_s": {"100 °C": {"r²SCAN": -4.6, "PBEsol": -8.0, "RPBE": -1.5, "spread": 6.5}, "400 °C": {"r²SCAN": 3.5, "PBEsol": 1.5, "RPBE": 5.2, "spread": 3.7}}, "in_r²SCAN": {"start's_distance_from_the_void_Å": 1.1, "at_the_start": {"neighbours": {"Cu": {"count": 1, "shortest_Å": 3.11, "mean_Å": 3.11}, "Pd": {"count": 10, "shortest_Å": 2.6, "mean_Å": 2.85}, "Si": {"count": 1, "shortest_Å": 2.51, "mean_Å": 2.51}}, "charge_e": -0.28, "volume_Å³": 17.7, "moment_μB": 0.0, "atoms_near": "Si -1.94 0.57 1.49; Pd -1.13 1.08 -2.08; Pd 1.75 1.36 1.50; Pd -0.78 -2.34 -1.05; Pd 1.93 -1.59 -1.03; Pd -0.10 -0.34 2.79; Pd -0.70 2.53 1.08; Pd 0.91 -2.43 1.42; Pd 1.25 2.59 -0.88; Si 2.55 -0.85 1.35; Pd -1.85 -1.99 1.44; Pd -3.04 -0.30 -0.58; Cu 1.82 0.68 -2.43; Pd 0.08 -1.03 -3.41"}, "host_atoms_displaced_over_1_Å_at_the_start": {"Pd": 2}, "rise_in_the_cell's_pressure_on_insertion_GPa": 1.97, "estimated_change_at_a_relaxed_volume_eV": {"solution_energy": -0.11, "barrier": -0.12}, "at_the_top": {"neighbours": {"Pd": {"count": 11, "shortest_Å": 2.58, "mean_Å": 2.88}, "Si": {"count": 1, "shortest_Å": 2.36, "mean_Å": 2.36}}, "charge_e": -0.39, "volume_Å³": 18.1, "moment_μB": 0.0, "atoms_near": "Si -1.26 0.90 -1.79; Pd -0.59 -1.75 1.80; Pd 0.89 2.07 1.53; Pd 2.40 1.16 -0.72; Pd 1.42 -2.40 -0.21; Pd 0.82 0.13 -2.71; Pd -1.81 2.25 0.22; Pd -1.36 -2.49 -0.71; Pd 2.51 -0.27 1.50; Pd 0.20 2.69 -1.36; Pd -2.15 0.43 2.18; Pd -3.09 -0.05 -0.43; Cu 0.51 -0.05 3.26; Si 3.25 -1.09 -0.72"}, "moving_most_across_the_top": "Pd, 5.0 Å from the guest", "at_the_end": {"neighbours": {"Cu": {"count": 1, "shortest_Å": 2.68, "mean_Å": 2.68}, "Pd": {"count": 10, "shortest_Å": 2.69, "mean_Å": 2.84}, "Si": {"count": 1, "shortest_Å": 2.45, "mean_Å": 2.45}}, "charge_e": -0.33, "volume_Å³": 17.5, "moment_μB": 0.0}, "jump_Å": 2.66, "neighbours_left_behind": 5, "other_atoms_that_moved_over_1_Å": ["Pd 2.4", "Pd 2.3", "Pd 1.6", "Si 1.2", "Pd 1.1", "Pd 1.0"], "band": [[0.0, 0.0], [0.2, 0.04], [0.3, 0.1], [0.6, 0.45], [0.9, 0.69], [1.1, 0.84], [1.4, 0.83], [1.9, 0.93], [2.2], [2.5, 0.82], [2.7, 0.68]], "other_bands'_tops_eV": ["1.07", "1.07", "1.27 (unfinished)", "1.34 (unfinished)", "1.53 (unfinished)"], "moved_with_spin": false, "rise_in_the_cell's_pressure_from_start_to_top_GPa": 0.93}}], "run_times": ["a search for paths on the learned potential PET-MAD-S 1.6 (101 atoms): 2,277 s on 16 vCPUs (Intel Xeon).", "r²SCAN relaxations and elastic bands in our DFT code, for a guest in a void, 15 runs (101 atoms): 29 to 142 s each on one H200.", "searches for saddles and their ends with a learned potential, and not DFT, 6 runs (101 atoms): 80 to 166 s each on one shared H100.", "a search for paths on the learned potential PET-MAD-S 1.6, 3 runs (101 atoms): 1,168 to 2,014 s each on 4 vCPUs (AMD EPYC).", "searches for lower electronic states, and single points in r²SCAN, PBEsol and RPBE, in our DFT code, 6 runs (101 atoms): 80 to 100 s each on one H200.", "r²SCAN relaxation of an element's crystal in our DFT code (1 atoms): 7 s on 8 vCPUs (AMD EPYC).", "PBEsol relaxation of an element's crystal in our DFT code (1 atoms): 7 s on 8 vCPUs (AMD EPYC).", "RPBE relaxation of an element's crystal in our DFT code (1 atoms): 7 s on 8 vCPUs (AMD EPYC).", "searches for lower electronic states, and single points in r²SCAN, PBEsol and RPBE, in our DFT code, 3 runs (100 atoms): 29 to 38 s each on one H100."]}